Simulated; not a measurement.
{"formula": "Hf2TaC3", "space_group": "Pnma", "property": "electric field gradients and quadrupole couplings", "method": {"name": "r²SCAN", "program": "dft", "known_error": "In our tests on 74 crystals, 83 quadrupole couplings of various elements lay typically 10% from the measured ones, and within 25% four times in five, though small ones can be far off."}, "notes": ["The gradients are for atoms at rest. Vzz is the tensor's principal value of largest size. A coupling is the size of eQVzz/h, for the isotope's tabulated quadrupole moment Q (Stone, IAEA, INDC(NDS)-0833, 2021). A site's number counts its element's sites in the structure's order.", "Spin–orbit coupling is left out, which can move the gradients at and beside Hf and Ta. In our tests it moved some heavy elements' by next to nothing, and Bi's in Bi₂Se₃ by over half."], "caution": "Some of these results are doubtful; see the notes after them.", "values": {"sites": {"Hf1": {"Vzz_1e21_V_per_m2": 3.89, "asymmetry": 0.23, "Vzz_axis": "towards a neighbouring C", "isotope": "177Hf", "quadrupole_coupling_size_MHz": 317, "highest_NQR_line_MHz": 67.6}, "Hf2": {"Vzz_1e21_V_per_m2": 2.76, "asymmetry": 0.5, "Vzz_axis": "at 26° to its shortest bond (to C)", "isotope": "177Hf", "quadrupole_coupling_size_MHz": 224, "highest_NQR_line_MHz": 46.9}, "Ta": {"Vzz_1e21_V_per_m2": 6.21, "asymmetry": 0.89, "isotope": "181Ta", "quadrupole_coupling_size_MHz": 476, "highest_NQR_line_MHz": 93.3}, "C1": {"Vzz_1e21_V_per_m2": 0.14, "asymmetry": 0.28}, "C2": {"Vzz_1e21_V_per_m2": 0.32, "asymmetry": 0.06}, "C3": {"Vzz_1e21_V_per_m2": 0.36, "asymmetry": 0.88}}}, "structure": {"cell": {"a": 6.466, "b": 4.574, "c": 9.7}, "sites": [["Hf", "4c", 0.124, 0.25, 0.249], ["Hf", "4c", 0.1264, 0.25, 0.9169], ["Ta", "4c", 0.1247, 0.25, 0.5841], ["C", "4c", 0.37, 0.25, 0.4191], ["C", "4c", 0.3753, 0.25, 0.7502], ["C", "4c", 0.3791, 0.25, 0.081]], "relaxed_in": "r²SCAN", "starting_structure": "a calculated one from the Alexandria database"}, "ground_state": {"method": "r²SCAN", "program": "dft", "energy_above_hull_meV_per_atom": 9, "magnetic_order": "none"}, "notes_on_the_results": {"notes": ["At Hf2, a coarser mesh of k-points changes the gradient by 8%.", "At Ta, C1, C2 and C3, a coarser mesh of k-points may change the gradient by up to a quarter, or by 0.04 × 10²¹ V/m² where it is small.", "Where the asymmetry is near 1, Vzz's sign and axis say little."]}, "run_times": {"this_property": ["r²SCAN single point with electric field gradients, 2 runs (24 atoms): 21 s (320 k-points) and 30 s (660 k-points) on 16 vCPUs (AMD EPYC)."]}}